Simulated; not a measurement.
{"formula": "Rb2LiRuBr6", "space_group": "C2/m", "property": "relaxed structure and formation energy", "method": {"name": "r²SCAN+rVV10", "program": "dft"}, "notes": ["A learned potential took the relaxation's first steps, and DFT finished it. No distortion of lower symmetry was looked for, except any that an order of spins or orbitals brings, so the crystal may be unstable against one.", "The hull is built from a list of measured and predicted phases of these elements, in the same method. Most of those were relaxed by a learned potential and then loosely by DFT, which in a few left the potential's cell as it was.", "In our tests the cohesive energies of 22 transition metals missed by 0.4 eV per atom on average, and a compound carries its elements' errors in proportion.", "A label such as Br1 counts that element's sites, in the structure's order.", "The formation energy is relative to bcc Rb, bcc Li, hcp Ru and solid Br₂.", "Our list of phases has no other structure of this formula, so none was compared.", "Its gap is called direct or indirect in the zone of the magnetic cell, which is twice as large as the crystal's primitive cell and folds its bands.", "Without a U, the gap in r²SCAN+rVV10 of a compound with moments on an open d shell can be several times too narrow.", "The calculation leaves out spin–orbit coupling, which is strong on Ru, and can change or remove the moments, and with them the order and any gap.", "r²SCAN+rVV10 can choose the wrong magnetic order, or give one to a crystal that really has none."], "caution": "Some of these results are doubtful; see the notes after them.", "structure": {"cell": {"a": 12.604, "b": 7.296, "c": 6.281, "beta": 92.73}, "sites": [["Rb", "4i", 0.3302, 0, 0.2669], ["Li", "2a", 0, 0, 0], ["Ru", "2c", 0, 0, 0.5], ["Br", "4i", 0.1641, 0, 0.749], ["Br", "8j", 0.0804, 0.2454, 0.2755]], "relaxed_in": "r²SCAN+rVV10", "before_relaxation": {"source": "a calculated one, made by putting other elements into a structure from the Materials Project or the Crystallography Open Database and relaxing it with the learned potential PET-OMat", "space_group": "P-3m1", "cell": {"a": 7.523, "c": 6.44}, "sites": [["Rb", "2d", "1/3", "2/3", 0.2791], ["Li", "1a", 0, 0, 0], ["Ru", "1b", 0, 0, 0.5], ["Br", "6i", 0.1582, 0.8418, 0.7296]]}}, "values": {"formation_energy_eV_per_atom": -1.334, "energy_above_hull_meV_per_atom": 1, "cohesive_energy_eV_per_atom": 3.22, "band_gap_eV": 0.56, "gap_is_direct": true, "least_direct_gap_eV": 0.56, "density_g_per_cm3": 4.37, "volume_Å3_per_atom": 28.85, "magnetic_order": "antiferromagnetic", "kind_of_order_is_decided_in_this_method": false, "net_moment_μB_per_formula_unit": 0.0, "dimensions_of_bonding": 3, "is_polar": false, "nearest_neighbours_Å": {"Ru–Br": 2.52, "Li–Br": 2.66, "Rb–Br": 3.56}, "neighbours": {"Rb": "12 Br at 3.56 to 4.09 Å [RbBr₁₂ anticuboctahedron]", "Li": "6 Br at 2.66 Å [LiBr₆ octahedron, angles 84 to 96°]", "Ru": "6 Br (4 at 2.52 and 2 at 2.53 Å) [RuBr₆ octahedron]", "Br1": "1 Ru at 2.53 Å, 1 Li at 2.66 Å and 4 Rb (2 at 3.65, 1 at 3.76 and 1 at 3.78 Å)", "Br2": "1 Ru at 2.52 Å, 1 Li at 2.66 Å and 4 Rb at 3.56 to 4.09 Å"}, "shortest_distances_of_other_pairs_Å": {"Li–Ru": 3.14}, "lowest_mixture_of_other_formulas": [{"formula": "Rb3Ru2Br9", "space_group": "P6_3/mmc", "share_of_atoms": 0.7, "formation_energy_eV_per_atom": -1.126, "structure_is_by_analogy": true}, {"formula": "LiBr", "space_group": "Fm-3m", "share_of_atoms": 0.15, "formation_energy_eV_per_atom": -1.736, "structure_is_from": "the Materials Project"}, {"formula": "Rb2LiBr3", "space_group": "Pnma", "share_of_atoms": 0.15, "formation_energy_eV_per_atom": -1.908, "structure_is_from": "Alexandria"}], "energy_above_that_mixture_meV_per_atom": 1}, "notes_on_the_results": {"notes": ["The crystal's relaxation began in space group P-3m1 with 10 atoms in the primitive cell, and didn't keep that symmetry.", "Through its 6 Br, Li shares faces with 2 Ru. Through its 6 Br, Ru shares faces with 2 Li. That count leaves out Rb.", "The magnetic order is undecided, since the lowest states are too close to rank with confidence."], "on_the_method": {"known_error": "On compounds with a large volume per atom in our tests, it missed measured formation enthalpies by 0.06 eV per atom and volumes by 1.7% on average. Its competing phases and elements may have used any of our builds. Put on one zero, their energies agreed within 0.13 meV per atom in nine of ten, but about one magnetic run in fifty ended in another state."}}, "run_times": {"relaxation_and_ground_state": ["The learned potential PET-MAD, first guess at the structure, which DFT may not use (10 atoms): 25 s on 4 vCPUs (Intel Xeon).", "r²SCAN+rVV10 single point, 4 runs (10 atoms, spin-polarised): from 12 s (48 k-points, light settings) to 23 s (36 k-points) on 4 vCPUs (AMD EPYC), summing to 62 s.", "r²SCAN+rVV10 single point, 2 runs (spin-polarised): 18 s (20 atoms, 36 k-points, light settings) and 33 s (10 atoms, 384 k-points) on 16 vCPUs (Intel Xeon).", "r²SCAN+rVV10 relaxation (10 atoms, 150 k-points, spin-polarised, 5 steps): 3.0 min on 16 vCPUs (Intel Xeon).", "r²SCAN+rVV10 single point, 3 runs (10 atoms, light settings): from 5 s (80 k-points) to 12 s (48 k-points, spin-polarised) on 4 vCPUs (AMD EPYC), summing to 27 s.", "r²SCAN+rVV10 single point, 7 runs (spin-polarised): from 7 s (20 atoms, 36 k-points, light settings) to 24 s (20 atoms, 108 k-points) on 16 vCPUs, summing to 1.9 min.", "r²SCAN+rVV10 relaxation, 3 runs (spin-polarised): from 27 s (20 atoms, 36 k-points, 6 steps) to 41 s (10 atoms, 72 k-points, 8 steps) on 16 vCPUs (Intel Xeon), summing to 1.7 min.", "r²SCAN+rVV10 single point with band energies, 2 runs (20 atoms, 108 k-points, spin-polarised): 35 s (bands at 18 k-points) and 44 s (bands at 83 k-points) on 16 vCPUs (Intel Xeon).", "Together these used 2.5 vCPU-hours."]}}